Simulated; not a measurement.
{"material": "amorphous Ta₅₀La₃₀Nb₁₁Ti₉ oxide", "nominal_atomic_percent": {"La": 9.51, "Nb": 3.49, "O": 68.3, "Ta": 15.85, "Ti": 2.85}, "how_its_cells_were_made": "The learned potential PET-MAD-S 1.6 cooled 6 melts of about 99 atoms (starting temperature 4000 to 4400 K) at 88 to 96 K/ps, with its pressure corrected to DFT's, to 45% of their starting temperature, and then to 300 K in a few ps. VASP, in r²SCAN+rVV10 without spin, then relaxed each glass's atoms and volume at 0 K. Springs kept the hot anions from pairing. So fast a quench leaves more disorder than a real glass has, and the composition may really crystallise or unmix.", "cells": 6, "density": {"method": "The volume that VASP's r²SCAN+rVV10 gave after the learned potential's quench.", "known_error": "It was 4% from the measured density (root mean square) in 45 oxide glasses and dense films.", "g_per_cm3": 6.74}, "thermal_conductivity": {"method": "Calculated by the harmonic theory of Allen and Feldman, in r²SCAN+rVV10 without spin, by our plane-wave PAW DFT code. That relaxed each cell's atoms again at its volume, to 0.003 eV/Å, and found its force constants by perturbation theory, at 500 eV and Γ. They were interpolated to 4×4×4 wavevectors, with the long-ranged forces of the Born charges. A mode's diffusivity sums its couplings to the others by the heat flux, and we gave that sum's delta function a Gaussian's standard deviation of 1 to 1.1 meV, which is four spacings of the lower half of the modes. The modes have Bose–Einstein statistics, and the structure is frozen at every temperature. Anharmonicity, the long free paths of sound waves, any electrons' heat and a film's interfaces are left out.", "known_error": "It usually reads low, and it failed its check on films. For about 55 bulk oxide glasses at room temperature, it gave a median 0.8 of the measured value, and 0.65 to 1.1 for eight in ten. About a quarter of those were measured as diffusivities, which we multiplied by our own heat capacities. For 19 oxide and nitride films the median was 0.8 too, but that range was 0.5 to 1.6, and it predicted the changes between one laboratory's films no better than assuming none. In–Zn and In–Ga–Zn oxides read 0.45 to 0.75, and no oxide of Hf or Zr could be checked. Other temperatures are nearly unchecked, and the cold values can be much lower still, as Si₃N₄'s was at 100 K.", "numerical_tests": "In tests on three to fourteen oxide cells each, other k-points, a higher cutoff or HSE06 moved the value at 300 K by under 2%. Twice the atoms moved Al₂O₃'s by 2%, and SiO₂'s by −1 ± 8%. VASP's force constants, with our own sum, agreed within 3% in two cells.", "cautions": ["Some of these results are doubtful; see the notes after them."], "at_300_k_w_per_m_k": 0.689, "its_standard_error_over_the_cells": 0.02, "by_cell_at_300_k_w_per_m_k": {"1": 0.588, "2": 0.722, "3": 0.696, "4": 0.707, "5": 0.713, "6": 0.708}, "thermal_diffusivity_at_300_k_mm2_per_s": 0.31, "by_temperature_w_per_m_k": {"100 K": 0.363, "150 K": 0.487, "200 K": 0.577, "250 K": 0.642, "300 K": 0.689, "400 K": 0.75, "500 K": 0.785, "600 K": 0.806}, "notes_on_the_results": {"cautions": ["In cells 1, 4 and 6, some interpolated modes away from Γ are imaginary, and are left out."]}}, "minimum_thermal_conductivity": {"method": "Cahill and Pohl's formula, for comparison, with the speeds of sound from Voigt's averages of VASP's r²SCAN+rVV10 elastic constants. For those a learned potential proposed how the ions follow a strain.", "known_error": "For about 75 oxides and nitrides, the value at 300 K was a median 1.0 times the measured one, and 0.7 to 1.6 for eight in ten. Such cells' Young's moduli average about a fifth under the measured ones, so the speeds are probably a tenth low.", "longitudinal_and_transverse_speeds_km_per_s": [4.33, 2.27], "at_300_k_w_per_m_k": 0.78, "at_high_temperature_w_per_m_k": 0.84}, "thermodynamics": {"method": "Our harmonic sums over the same r²SCAN+rVV10 modes of our DFT code, at constant volume.", "known_error": "They weren't checked against measurements. They leave out anharmonicity, expansion, the glass transition and the configurational entropy.", "heat_capacity_j_per_g_k": {"100 K": 0.148, "150 K": 0.214, "200 K": 0.264, "250 K": 0.302, "300 K": 0.33, "400 K": 0.366, "500 K": 0.387, "600 K": 0.4}, "vibrational_entropy_at_300_k_j_per_k_and_mole_of_atoms": 21.3, "zero_point_energy_mev_per_atom": 67.2}, "vibrations": {"method": "Our sums over the same harmonic r²SCAN+rVV10 modes and Allen–Feldman diffusivities of our DFT code, with the cells pooled. A participation ratio is 1 where all atoms share a mode's energy equally.", "known_error": "They weren't checked against measurements. In four cells of various glasses, VASP's wavenumbers agreed within about 5 cm⁻¹ (root mean square). So small a cell describes the lowest band poorly, and overstates a localised mode's participation ratio.", "columns": ["per cent of the modes", "their mean diffusivity in mm²/s", "per cent of the conductivity at 300 K", "their mean participation ratio at Γ", "per cent of the infrared intensity at Γ, by the Born charges of every cell"], "by_wavenumber_per_cm": {"0 to 50": [2.7, 0.687, 7.9, 0.2, 0.2], "50 to 100": [9.3, 0.434, 16.9, 0.24, 1.1], "100 to 150": [9.8, 0.346, 14.0, 0.3, 2.6], "150 to 200": [9.4, 0.286, 10.7, 0.38, 4.3], "200 to 250": [8.5, 0.267, 8.8, 0.4, 5.9], "250 to 300": [8.2, 0.28, 8.4, 0.38, 9.6], "300 to 350": [7.3, 0.296, 7.6, 0.36, 9.1], "350 to 400": [6.7, 0.267, 5.8, 0.33, 7.9], "400 to 450": [6.1, 0.242, 4.5, 0.29, 6.9], "450 to 500": [5.3, 0.24, 3.6, 0.25, 5.9], "500 to 550": [4.2, 0.2, 2.1, 0.2, 8.1], "550 to 600": [3.8, 0.241, 2.1, 0.2, 8.0], "600 to 650": [4.2, 0.256, 2.2, 0.2, 10.2], "650 to 700": [4.1, 0.256, 2.0, 0.22, 9.7], "700 to 750": [2.3, 0.282, 1.1, 0.24, 4.3], "750 to 800": [2.0, 0.319, 0.9, 0.2, 1.9], "800 to 850": [2.6, 0.242, 0.8, 0.2, 1.9], "850 to 900": [2.0, 0.148, 0.3, 0.12, 1.0], "900 to 950": [1.2, 0.113, 0.1, 0.09, 1.0], "950 to 1000": [0.5, 0.042, 0.0, 0.04, 0.4]}}, "dielectric_response": {"method": "Perturbation theory in r²SCAN+rVV10 by our DFT code, on a shifted 2×2×2 mesh, with the ions' part from the harmonic modes at Γ. One soft mode can dominate that part in a cell, so these are medians over every cell.", "known_error": "These weren't themselves checked against measurements. In 356 oxide cells both constants were a median 2% above those of a method in VASP, whose static constant erred by about 25% against measured oxides. That one was 1.6 to 1.8 times too high for five of nine films with much La or Zr, and only 0.4 to 0.6 of the four highest measured constants, those of Nb₂O₅, SrTa₂O₆, LaLuO₃ and a bismuth borate.", "electronic_dielectric_constant": 4.36, "static_dielectric_constant": 23.0, "mean_born_charges_e": {"La": 4.45, "Nb": 5.57, "O": -2.5, "Ta": 6.01, "Ti": 4.61}}, "run_times": ["r²SCAN+rVV10 relaxation, perturbation theory with a field and Allen–Feldman sums in our DFT code, 6 runs (97 to 104 atoms): 535 to 756 s each on 16 vCPUs (AMD EPYC)."]}